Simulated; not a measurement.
{"formula": "CuAlSnSe4", "space_group": "I-4", "property": "point defect", "of": {"defect": "Ga on Sn's site"}, "method": {"name": "HSE06 supercell at one k-point, with the atoms held where r²SCAN+rVV10 left them after a search in PBEsol, and corrected for its size", "program": "VASP 6.6.1, with our DFT code for the band gap and the permittivities, and pydefect 0.10.1 for the correction"}, "notes": ["Charges from +1 to −1 were calculated, in a supercell of 56 atoms whose images lie 11.1 Å apart. There, at one mean-value k-point, away from Γ, VASP relaxed seven defect structures with PBEsol, and then, with r²SCAN+rVV10, the best at each charge that the defect held. A relaxation stops, often at its first step in the second functional, once it is predicted to gain under 4 meV more in the first or 8 meV in the second, and that gain is counted. One that runs out of steps may have up to 50 meV left. The size correction (after Kumagai and Oba) uses a static permittivity of 10.0 to 11.6 by axis.", "Only the nearest neighbours are listed, so longer bonds may be left out.", "A shallow level's depth isn't the hybrid's own, since the model takes its mass and permittivity from the study in r²SCAN.", "The remaining notes are on the crystal's structure and ground state.", "r²SCAN+rVV10 puts Cu's and Ag's filled d levels too high, so such a compound's gap is typically 0.6 to 1.1 eV too narrow, and can close."], "caution": "Some of these results are doubtful; see the notes after them.", "structure": {"cell": {"a": 5.561, "c": 11.12}, "sites": [["Cu", "2a", 0, 0, 0], ["Al", "2b", 0, 0, 0.5], ["Sn", "2c", 0, 0.5, 0.25], ["Se", "8g", 0.2257, 0.2719, 0.6244]], "relaxed_in": "r²SCAN+rVV10", "starting_structure": "a calculated one from the Materials Project"}, "values": {"host_band_gap_eV": 1.59, "stable_charges": [0, -1], "transition_levels": [{"charges": "0/-1", "above_valence_band_eV": 0.07, "below_conduction_band_eV": 1.52, "kind": "shallow acceptor"}]}, "ground_state": {"method": "r²SCAN+rVV10", "program": "our DFT code", "energy_above_hull_meV_per_atom": 11, "magnetic_order": "none"}, "notes_on_the_results": {"notes": ["VASP then ran HSE06 on two of the defect's structures and on the perfect cell, with the atoms held. Those are the states that were stable in r²SCAN or might become so, and the hybrid hasn't tested any other charge. The valence-band top is the perfect cell's highest level, moved by r²SCAN's step from its k-point to the true top, and the gap of 1.6 eV is HSE06's by our DFT code. These values leave out spin–orbit coupling, which narrows the ground state's gap by 0.04 eV.", "As the Fermi level rises through the gap, the defect's charge goes from 0 to −1. (0/−1) is shallow: no deeper state of its hole was found, and a hydrogen-like model with a calculated band mass of 0.57 free-electron masses binds it by roughly 0.07 eV. No positive state was found to be stable in the gap.", "Counting from the valence-band top, the study from r²SCAN+rVV10's energies, in the same gap, has (0/−1) shallow, about 0.07 eV from the valence-band top by a hydrogen-like model.", "At a charge of −1, it has 4 Se at 2.43 Å, where Sn had 4 Se at 2.56 Å.", "In HSE06 some of the charge is in a band at a charge of 0, so that state is left out.", "These further numbers aren't settled. A state at a charge of 0 isn't counted, since some of the charge is in a band. If it is counted, then by HSE06's own states, at 0 and −1, (0/−1) lies 0.16 eV above the valence-band top. The energy of so spread a hole depends on the cell. At its one k-point, the perfect crystal's highest filled level lies 0.11 eV below the valence-band top, and the hole gains up to 0.10 eV by exchange with itself."], "on_the_method": {"known_error": "Only two deep acceptors' levels were checked, which were 0.06 and 0.13 eV deeper than measured."}}, "run_times": {"this_property": ["Our DFT code, r²SCAN single point, 2 runs (7 atoms): 9 s (4×4×4 k-mesh) and 14 s (245 k-points) on 4 vCPUs (AMD EPYC).", "Our DFT code, r²SCAN single point with band energies, 2 runs (7 atoms, 128 k-points): 9 s (bands at 3 k-points) and 23 s (bands at 126 k-points) on 4 vCPUs (AMD EPYC).", "Our DFT code, HSE06 single point with band energies (7 atoms, 5×5×5 k-mesh, bands at 2 k-points): 74 s on 16 vCPUs (Intel Xeon).", "Our DFT code, r²SCAN single point with band energies (7 atoms, 128 k-points, bands at 4 k-points): 13 s on 4 vCPUs (Intel Xeon).", "Our DFT code, r²SCAN DFPT Γ-point phonons, permittivity and Born charges with their ground state (7 atoms, 128 k-points, 432-point k-mesh for the density and further k-points of its own for the field's response): 2.2 min on 16 vCPUs (Intel Xeon).", "pydefect, finite-size charge corrections, 7 runs: 2 to 3 s each on 4 vCPUs, summing to 16 s.", "Its runs, timed or not, include those on the perfect crystal, and the semilocal search for the defect's structures."]}}